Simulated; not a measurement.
{"formula": "LiAl5S8", "space_group": "F-43m", "property": "relaxed structure and formation energy", "method": {"name": "r²SCAN", "program": "dft", "known_error": "On compounds other than oxides and halides in our tests, it missed measured formation enthalpies by 0.06 eV per atom and volumes by 1.6% on average. Its competing phases and elements may have used any of our builds. Put on one zero, their energies agreed within 0.13 meV per atom in nine of ten, but about one magnetic run in fifty ended in another state."}, "notes": ["A learned potential took the relaxation's first steps, and DFT finished it. No distortion of lower symmetry was looked for, except any that an order of spins or orbitals brings, so the crystal may be unstable against one.", "The hull is built from a list of measured and predicted phases of these elements, in the same method. Most of those were relaxed by a learned potential and then loosely by DFT, which in a few left the potential's cell as it was.", "A label such as Al1 counts that element's sites, in the structure's order.", "The formation energy is relative to bcc Li, fcc Al and orthorhombic S₈.", "Our list of phases has no other structure of this formula, so none was compared.", "The gap in r²SCAN is typically 20 to 30% too narrow, by our tests."], "structure": {"cell": {"a": 10.007}, "sites": [["Li", "4a", 0, 0, 0], ["Al", "4c", 0.25, 0.25, 0.25], ["Al", "16e", 0.6324, 0.6324, 0.6324], ["S", "16e", 0.3834, 0.3834, 0.3834], ["S", "16e", 0.8671, 0.8671, 0.8671]], "relaxed_in": "r²SCAN", "before_relaxation": {"source": "a calculated one from the Alexandria database", "space_group": "F-43m", "cell": {"a": 10.065}, "sites": [["Li", "4a", 0, 0, 0], ["Al", "4c", 0.25, 0.25, 0.25], ["Al", "16e", 0.6326, 0.6326, 0.6326], ["S", "16e", 0.3836, 0.3836, 0.3836], ["S", "16e", 0.867, 0.867, 0.867]]}}, "values": {"formation_energy_eV_per_atom": -1.305, "energy_above_hull_meV_per_atom": 5, "cohesive_energy_eV_per_atom": 4.39, "band_gap_eV": 2.64, "gap_is_direct": true, "least_direct_gap_eV": 2.64, "density_g_per_cm3": 2.64, "volume_Å3_per_atom": 17.89, "magnetic_order": "none", "dimensions_of_bonding": 3, "is_polar": false, "nearest_neighbours_Å": {"Li–S": 2.3, "Al–S": 2.31}, "neighbours": {"Li": "4 S at 2.30 Å [LiS₄ tetrahedron]", "Al1": "4 S at 2.31 Å [AlS₄ tetrahedron]", "Al2": "6 S (3 at 2.35 and 3 at 2.50 Å) [AlS₆ octahedron, angles 83 to 94°]", "S1": "4 Al (1 at 2.31 and 3 at 2.50 Å)", "S2": "1 Li at 2.30 Å and 3 Al at 2.35 Å"}, "shortest_distances_of_other_pairs_Å": {"Al–Al": 3.33}, "lowest_mixture_of_other_formulas": [{"formula": "Al2S3", "space_group": "I4_1/amd", "share_of_atoms": 0.714, "formation_energy_eV_per_atom": -1.244, "structure_is_from": "the Materials Project"}, {"formula": "LiAlS2", "space_group": "Pna2_1", "share_of_atoms": 0.286, "formation_energy_eV_per_atom": -1.475, "structure_is_from": "the Materials Project"}], "energy_above_that_mixture_meV_per_atom": 5}, "measured": ["Measured on Li0.5Al2.5S4 (alloy, spinel, Fd-3m): density 2.65 g/cm³ (X-ray density)."], "notes_on_the_results": {"notes": ["Through its 4 S, Li shares corners with 12 Al. Through its 4 S, Al1 shares corners with 12 Al (Al–S–Al 120°). Through its 6 S, Al2 shares edges with 6 Al, and corners with 3 Li and 3 Al (Al–S–Al 120°).", "The relaxed crystal is itself among the listed phases, one from Alexandria.", "No moments survive from a start with parallel spins.", "The band gap is direct, at Γ."]}, "run_times": {"relaxation_and_ground_state": ["The learned potential PET-MAD, first guess at the structure, which DFT may not use (14 atoms): 9 s on 4 vCPUs (Intel Xeon).", "r²SCAN single point, 2 runs (14 atoms): 5 s (6×6×6 k-mesh) and 7 s (4×4×4 k-mesh, spin-polarised) on 4 vCPUs.", "r²SCAN relaxation (14 atoms, 4×4×4 k-mesh, 5 steps): 10 s on 4 vCPUs (Intel Xeon Platinum 8488C).", "r²SCAN single point with band energies, 2 runs (14 atoms, 4×4×4 k-mesh): 7 s (bands at 20 k-points) and 10 s (bands at 9 k-points) on 4 vCPUs.", "Together these used 3.2 vCPU-minutes."]}}